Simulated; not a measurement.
{"title": "On bare β-Ga₂O₃(010), MoF₆ hands one F to one Ga atom, while the rest of it bonds to an O atom", "sort": "barrier of a ligand's transfer to an oxide", "process": "A model of a step in thermal atomic layer etching. Materials and reagents are varied systematically, so this pair needn't be a known or workable etch.", "equation": "O* + MoF₆ → O–MoF₅* + F*", "notation": "A star marks what is bound to the surface. Each gas is the one written molecule, though some would condense or form dimers, as those of Al and Ga do strongly.", "surface": "bare β-Ga₂O₃(010). The reacting atom is one of the top Ga atoms, chosen for its low coordination. It starts with 3 O as neighbours. Only paths that hand the ligand to that atom were searched.", "series": [{"series": "On oxides, MoF₆ hands one F to a metal atom, while the rest of it bonds to an O atom", "what_changes": "the surface", "here": "bare β-Ga₂O₃(010)"}, {"series": "On bare β-Ga₂O₃(010), a reagent hands one F to one Ga atom, while the rest of it bonds to an O atom", "what_changes": "the reagent", "here": "MoF₆"}], "method": {"slab": "The slab was cut from the bulk crystal, with 6 planes, of which the lowest 2 are held. Its back is bare and relaxed. For this record DFT relaxed all but the 40 held atoms of the slab's 120 (Ga₄₈O₇₂), in a periodic cell of 11.59 by 12.21 Å at 104° (1.37 nm²) that is 25 Å high.", "dft": "Plane-wave PAW DFT, with a cutoff of 570 eV (around which the plane waves fade out), the Γ point alone, Gaussian smearing of 0.02 eV and a dipole correction. Each gas is one molecule in a box, at the same cutoff. Structures were converged on r²SCAN+rVV10's own forces, to 0.03 eV/Å unless a doubt says otherwise, by our optimiser, in which a learned potential only chooses the next point. Each energy is then a single point with a search for lower electronic states, magnetic ones included. The values in HSE06-D3(BJ), rev-vdW-DF2 and RPBE are such single points on r²SCAN+rVV10's structures, and not those methods' own minima or saddles. RPBE has no dispersion term, so can put a state that dispersion binds, as it does a large adsorbed molecule, far too high.", "search": "Paths were searched with the potential PET-MAD (PET-MAD-S 1.6, learned from r²SCAN without spin), with D3(BJ) added. From 48 choices of reacting atoms it relaxed 217 poses with the bonds half made, tried to climb from 33 of them to saddles, and drove the bonds from 20 other starts, and found 14 paths, repeats included. The choices were of these sorts: Mo goes to a bridging O of the same Ga atom; Mo goes to a bridging O that isn't bonded to that Ga atom. 3 of the lowest paths were then tried in the DFT run that gave the path that was first chosen. Each saddle has a negative curvature in DFT, and was followed down on both sides. A lower path, or another reaction altogether, may exist. Any barrier between the gas and the path's start wasn't searched for in DFT.", "zero_point_terms": "They are harmonic, from the vibrations of 13 atoms at and around the reacting bonds, with all the others held.", "warnings": "The optimiser's points go through the program's interface for dynamics, which can warn of a trajectory's energy whenever the search jumps to an unrelated structure. A real change of electronic state at a given structure shows against its single point, and is then listed as a doubt."}, "known_errors": ["This sort of step hasn't been checked against measurements on surfaces.", "A search with twice the effort and another seed led DFT to a highest saddle or a product over 0.1 eV lower in 8 of 28 repeated cases (by up to 1.19 eV), and to another sort of outcome in 3. On bare oxides alone, it found a lower one in 4 of 7. A finer k-mesh changed 14 cases' energies by 0.003 eV on average (0.4% of their mean size), and by at most 0.01.", "Molecules and crystals passed our check of the changes between like cases, against measured or tabulated enthalpies, which include the vibrations that these energies lack. r²SCAN+rVV10's mean errors, with their shares of the enthalpies' mean size, were 0.17 eV (5%) for 19 sublimations of halides, 0.10 eV (9%) for 13 gaseous dimers and adducts, 0.31 eV (33%) for 9 gas reactions that each exchange two to four F for Cl (half of it from InF₃ alone) and 0.33 eV (35%) for 4 reactions that form gaseous acetylacetonates. In the first two groups its values mostly lie above the enthalpies. On r²SCAN+rVV10's structures the four shares were 4, 8, 50 and 52% in HSE06-D3(BJ); 11, 10, 39 and 46% in rev-vdW-DF2; 43, 42, 41 and 53% in RPBE; 4, 5, 35 and 24% in ωB97M-V.", "Energies are electronic ones, extrapolated to no smearing, with no zero-point, thermal or entropy terms and no spin–orbit coupling. They hold for this slab and coverage, and the slab's size wasn't varied for this case.", "Products in which the halogen has also taken the site of one of the surface's O weren't sought, so the series leave out the few that turned up. "], "doubts": ["Some of these results are doubtful; see the notes after them."], "reacting_bonds": {"site_and_mechanism": "Mo goes to a bridging O of the same Ga atom", "bonds_to_form": ["F125–Ga104", "Mo121–O116"], "bonds_to_break": ["Mo121–F125"], "bonds_free_to_break_or_stay": ["O116–Ga104"]}, "outcome": "One saddle was found on the path. ", "values": [{"quantity": "barrier", "definition": "The energy of the saddle less that of the path's start.", "eV": {"r²SCAN+rVV10": 0.34, "HSE06-D3(BJ)": 0.4, "rev-vdW-DF2": 0.3, "RPBE": 0.43}, "agreement": "The slab's 3 methods with dispersion span 0.10 eV, or 29% of r²SCAN+rVV10's value.", "zero_point_term_to_add_eV": {"r²SCAN+rVV10": -0.02}}, {"quantity": "saddle's energy from the gas", "definition": "The energy of the saddle less that of the reactants apart. It's negative where the saddle lies below the gas's level.", "eV": {"r²SCAN+rVV10": -2.76, "HSE06-D3(BJ)": -2.56, "rev-vdW-DF2": -2.02, "RPBE": -0.7}, "agreement": "The slab's 3 methods with dispersion agree on the sign, and span 0.74 eV, or 27% of r²SCAN+rVV10's value. RPBE, without dispersion, has the same sign as r²SCAN+rVV10.", "zero_point_term_to_add_eV": {"r²SCAN+rVV10": 0.04}}, {"quantity": "reverse barrier, with further reactions", "definition": "The energy of the saddle less that of the path's end. It isn't that of the equation as written, since other bonds have changed too (in the path's end, Ga101–F126, Ga103–F126 and O112–Mo121 formed, and Mo121–F126 parted).", "eV": {"r²SCAN+rVV10": 2.32, "HSE06-D3(BJ)": 2.51, "rev-vdW-DF2": 2.18, "RPBE": 2.39}, "agreement": "The slab's 3 methods with dispersion span 0.33 eV, or 14% of r²SCAN+rVV10's value.", "zero_point_term_to_add_eV": {"r²SCAN+rVV10": -0.01}}, {"quantity": "adsorption energy", "definition": "The energy of the path's start less that of the reactants apart. It's negative where the gas binds. That state is a chemically bound adduct, with Mo121–O116 formed. Only places near the reacting sites were searched.", "eV": {"r²SCAN+rVV10": -3.11, "HSE06-D3(BJ)": -2.97, "rev-vdW-DF2": -2.33, "RPBE": -1.12}, "agreement": "The slab's 3 methods with dispersion agree on the sign, and span 0.78 eV, or 25% of r²SCAN+rVV10's value. RPBE, without dispersion, has the same sign as r²SCAN+rVV10.", "zero_point_term_to_add_eV": {"r²SCAN+rVV10": 0.06}}, {"quantity": "reaction energy, with further reactions", "definition": "The energy of the path's end less that of the reactants apart. It's negative where the step releases energy. The product is the minimum in which this path ends, and may not be the lowest. It isn't that of the equation as written, since other bonds have changed too (in the path's end, Ga101–F126, Ga103–F126 and O112–Mo121 formed, and Mo121–F126 parted).", "eV": {"r²SCAN+rVV10": -5.08, "HSE06-D3(BJ)": -5.07, "rev-vdW-DF2": -4.2, "RPBE": -3.08}, "agreement": "The slab's 3 methods with dispersion agree on the sign, and span 0.88 eV, or 17% of r²SCAN+rVV10's value. RPBE, without dispersion, has the same sign as r²SCAN+rVV10.", "zero_point_term_to_add_eV": {"r²SCAN+rVV10": 0.05}}, {"quantity": "reaction energy to the lowest product found, with a halogen in the site of an O", "definition": "The same equation's energy, to the lowest product of a separate search over sites and conformers, which a learned potential proposed and DFT relaxed. No path to that product was calculated. Its route or site: Mo goes to a bridging O that isn't bonded to that Ga atom. In it Ga104 is bonded to O111, O116, O98 and F127; O118 is bonded to Ga84, Ga108 and Mo121; Mo121 is bonded to O119, F123, F126, F124, F125, F122 and O118; F127 is bonded to Ga104 and Ga85.", "eV": {"r²SCAN+rVV10": -3.69, "HSE06-D3(BJ)": -3.48, "rev-vdW-DF2": -2.85, "RPBE": -1.46}, "agreement": "The slab's 3 methods with dispersion agree on the sign, and span 0.84 eV, or 23% of r²SCAN+rVV10's value. RPBE, without dispersion, has the same sign as r²SCAN+rVV10."}], "rate_constants": {"about": "log₁₀ of rates in s⁻¹ over one saddle at one site, by harmonic transition-state theory. Each takes its method's energies, and r²SCAN+rVV10's quantum vibrations of the atoms that the zero-point terms cover, with those under 50 cm⁻¹ raised to that. The spread is that of the methods with dispersion. It isn't the whole error, since tunnelling, other paths, anharmonic motion and the other atoms' entropy are left out. None is given where a barrier is too low for the theory, or from a molecule that the method binds by under 3kT. They haven't been checked against measurements, and aren't rates of growth or etching.", "tables": [{"of": "From the path's start over the saddle. The molecule can desorb instead, so this doesn't rank gases by how readily they react.", "rates": [{"celsius": 150, "log10_per_second": {"r²SCAN+rVV10": 8.6, "HSE06-D3(BJ)": 7.9, "rev-vdW-DF2": 9.1, "RPBE": 7.6}, "spread_in_decades": 1.2}, {"celsius": 250, "log10_per_second": {"r²SCAN+rVV10": 9.4, "HSE06-D3(BJ)": 8.8, "rev-vdW-DF2": 9.8, "RPBE": 8.6}, "spread_in_decades": 1.0}, {"celsius": 350, "log10_per_second": {"r²SCAN+rVV10": 9.9, "HSE06-D3(BJ)": 9.4, "rev-vdW-DF2": 10.2, "RPBE": 9.2}, "spread_in_decades": 0.8}]}]}, "notes": ["The bond Mo121–O116 is already made at the path's start, so the reagent is chemically bound there, and any barrier to that bond's forming is unknown."], "states": {"about": "All of these are r²SCAN+rVV10's, unless a key names another method. An atom's number is its place in the cell, and a bonded neighbour is any atom within about 1.3 times the sum of the covalent radii, which at a saddle can be a mere contact. Energies count from the surface before the step, with any arriving gas far away. An imaginary wavenumber is from DFT's curvature along a direction that the optimiser's model gave, so its size is a lower limit. A slab's gap and edges are those of the whole thin slab at its k-points, surface states and underside included, so they aren't the material's own. Where a molecule has no bound empty level, its LUMO is a state of its box. The dipole is the whole cell's, and is positive where its positive end is on top.", "in_order": [{"state": "the surface before the step", "is": "a minimum", "lengths_Å": {"O116–Ga104": 1.79}, "bonded_neighbours_Å": {"Ga104": "O111 1.73, O116 1.79, O98 1.83", "O116": "Ga104 1.79, Ga108 1.88, Ga86 2.13"}, "bader_charges_e": {"Ga104": 1.85, "O116": -1.25}, "gap_eV": {"r²SCAN+rVV10": 1.92, "HSE06-D3(BJ)": 3.11}, "band_edges_from_the_vacuum_eV": {"r²SCAN+rVV10": {"highest_filled": -6.41, "lowest_empty": -4.48}, "HSE06-D3(BJ)": {"highest_filled": -7.19, "lowest_empty": -4.08}}, "dipole_e_Å": 0.0}, {"state": "the arriving gas", "is": "a molecule of MoF₆", "lengths_Å": {"Mo121–F125": 1.83}, "bonded_neighbours_Å": {"Mo121": "F124 1.83, F127 1.83, F126 1.83, F122 1.83, F125 1.83, F123 1.83", "F125": "Mo121 1.83"}, "bader_charges_e": {"Mo121": 3.25, "F125": -0.54}, "homo_lumo_gap_eV": {"r²SCAN+rVV10": 4.87, "HSE06-D3(BJ)": 6.23}}, {"state": "the path's start", "is": "a minimum", "energy_eV": -3.11, "lengths_Å": {"F125–Ga104": 1.86, "Mo121–O116": 1.73, "Mo121–F125": 2.1, "O116–Ga104": 2.8}, "bonded_neighbours_Å": {"Ga104": "O111 1.75, O98 1.86, O110 1.90, F125 1.86", "O116": "Mo121 1.73, Ga86 2.30", "Mo121": "O116 1.73, F126 1.81, F127 1.81, F124 1.86, F125 2.10, F122 2.11, F123 2.17", "F125": "Ga104 1.86, Mo121 2.10"}, "bader_charges_e": {"Ga104": 1.96, "O116": -0.9, "Mo121": 3.08, "F125": -0.7, "sum over the atoms from the gas": -0.64}, "gap_eV": {"r²SCAN+rVV10": 1.4, "HSE06-D3(BJ)": 2.53}, "dipole_e_Å": -0.54, "other_bonds_since_the_reactants": "O91–Ga101, Ga102–F122, Ga104–O110 and Ga108–F123 formed, and Ga108–O116 parted"}, {"state": "the saddle", "is": "a saddle", "energy_eV": -2.76, "lengths_Å": {"F125–Ga104": 1.76, "Mo121–O116": 1.86, "Mo121–F125": 2.91, "O116–Ga104": 3.04}, "angles_deg": {"Mo121–F125–Ga104": 120, "O116–Ga104–F125": 63, "F125–Mo121–O116": 66, "Ga104–O116–Mo121": 111}, "imaginary_wavenumber_per_cm": 75, "bonded_neighbours_Å": {"Ga104": "F125 1.76, O111 1.76, O98 1.89, O110 1.96", "O116": "Mo121 1.86, Ga108 2.02, Ga86 2.13", "Mo121": "F124 1.83, F126 1.86, F127 1.87, F123 1.93, F122 2.03, O116 1.86, O112 2.13", "F125": "Ga104 1.76"}, "bader_charges_e": {"Ga104": 1.98, "O116": -1.07, "Mo121": 3.1, "F125": -0.74, "sum over the atoms from the gas": -0.59}, "gap_eV": {"r²SCAN+rVV10": 0.68, "HSE06-D3(BJ)": 1.76}, "dipole_e_Å": -0.59, "other_bonds_since_the_reactants": "O91–Ga101, Ga102–F122, Ga104–O110, Ga108–F123 and O112–Mo121 formed"}, {"state": "the path's end", "is": "a minimum", "energy_eV": -5.08, "lengths_Å": {"F125–Ga104": 1.75, "Mo121–O116": 1.75, "Mo121–F125": 3.38, "O116–Ga104": 3.78}, "bonded_neighbours_Å": {"Ga104": "F125 1.75, O111 1.76, O98 1.90, O110 1.94", "O116": "Mo121 1.75, Ga108 1.96", "Mo121": "O116 1.75, O112 1.81, F127 1.82, F124 1.83, F122 1.99, F123 2.15", "F125": "Ga104 1.75"}, "bader_charges_e": {"Ga104": 1.96, "O116": -0.94, "Mo121": 3.02, "F125": -0.75, "sum over the atoms from the gas": -0.96}, "gap_eV": {"r²SCAN+rVV10": 0.6, "HSE06-D3(BJ)": 1.66}, "dipole_e_Å": -0.39, "other_bonds_since_the_reactants": "Ga101–F126, Ga102–F122, Ga103–F123, Ga103–F126, Ga104–O110 and O112–Mo121 formed, and Ga86–O116, Ga103–O112 and Mo121–F126 parted"}]}, "structures": {"about": "Positions in Å of the reacting groups and the atoms that hold them, with the vacuum along +z. The minima and saddles are r²SCAN+rVV10's. The slab is periodic in its plane, so two bonded atoms may be printed a cell apart.", "the path's start": "Ga86 7.35 10.00 12.22; O98 4.47 11.91 12.18; Ga101 1.35 13.65 13.12; Ga102 7.15 13.03 13.71; Ga103 10.06 10.42 13.46; Ga104 3.48 11.65 13.74; Ga108 5.76 7.37 13.54; O110 3.04 13.49 13.70; O111 2.65 10.11 13.72; O112 8.45 9.81 13.69; O116 5.81 10.09 13.93; Mo121 5.89 10.17 15.65; F122 7.05 11.87 15.17; F123 5.96 8.04 15.23; F124 5.87 11.22 17.19; F125 4.52 11.72 15.27; F126 7.48 9.57 16.25; F127 4.35 9.43 16.27", "the saddle": "Ga86 7.26 10.00 12.14; O98 4.47 11.87 12.22; Ga101 1.36 13.58 13.17; Ga102 7.16 13.04 13.65; Ga103 10.06 10.38 13.53; Ga104 3.63 11.56 13.89; Ga108 5.80 7.66 13.46; O110 3.05 13.42 13.75; O111 2.62 10.12 13.74; O112 8.34 9.95 13.73; O116 5.98 9.63 13.80; Mo121 6.99 9.75 15.36; F122 7.23 11.73 15.02; F123 7.49 7.93 14.95; F124 6.56 10.56 16.94; F125 4.72 11.57 15.27; F126 8.68 9.70 16.12; F127 5.59 8.67 16.00", "the path's end": "Ga86 7.41 9.98 11.99; O98 4.49 11.84 12.25; Ga101 1.16 13.05 13.59; Ga102 7.13 13.04 13.64; Ga103 10.48 10.89 13.94; Ga104 3.64 11.43 13.90; Ga108 5.74 7.55 13.47; O110 2.95 13.25 13.82; O111 2.71 9.96 13.67; O112 8.46 9.90 13.65; O116 6.29 8.89 14.80; Mo121 7.72 9.76 15.30; F122 7.17 11.65 14.99; F123 9.58 10.82 15.57; F124 7.45 10.28 17.03; F125 4.74 11.37 15.27; F126 11.86 11.90 14.79; F127 8.72 8.34 15.83"}, "notes_on_the_results": {"doubts": ["By the path's end, Ga101–F126, Ga103–F126 and O112–Mo121 formed, and Mo121–F126 parted too. The equation doesn't show that, and the energies include it.", "In the path's start the gas has pulled O116 off Ga104 and Ga108, and values that count from or to this state include that.", "By the saddle, O112–Mo121 formed too. The equation doesn't show that, so the barrier may be partly another reaction's."]}, "run_times": ["search for a molecule's low forms with the learned potential OrbMol-v2 (7 atoms): 17 s on 8 vCPUs (Intel Xeon).", "search for the step's paths with the learned potential PET-MAD and D3(BJ) (127 atoms): 7,955 s on 16 vCPUs (AMD EPYC).", "r²SCAN+rVV10 relaxation, with the learned potential PET-MAD choosing the steps, 9 runs (120 to 127 atoms): 62 to 230 s each on 16 vCPUs (AMD EPYC, Intel Xeon, Intel Xeon 6975P-C).", "r²SCAN+rVV10 single point, with a search for lower electronic states, 15 runs (120 to 127 atoms): 81 to 514 s each on 16 vCPUs (AMD EPYC, AMD EPYC 9755, Intel Xeon, Intel Xeon 6975P-C).", "r²SCAN+rVV10 relaxation of a molecule in the DFT code, with the learned potential PET-MAD choosing the steps (7 atoms): 23 s on 8 vCPUs (AMD EPYC).", "r²SCAN+rVV10 single point of a molecule in the DFT code, with a search for lower electronic states (7 atoms): 30 s on 8 vCPUs (AMD EPYC).", "r²SCAN+rVV10 search for saddles and their ends in the DFT code, with the learned potential PET-MAD choosing the steps (127 atoms): 996 s on 16 vCPUs (Intel Xeon).", "search for the lowest product with the learned potential PET-MAD and D3(BJ) (127 atoms): 785 s on 16 vCPUs (AMD EPYC).", "rev-vdW-DF2 single point, with a search for lower electronic states, 2 runs (120 to 127 atoms): 64 to 95 s each on 16 vCPUs (AMD EPYC, Intel Xeon).", "RPBE single point, with a search for lower electronic states, 2 runs (120 to 127 atoms): 37 to 41 s each on 16 vCPUs (AMD EPYC).", "HSE06-D3(BJ) single point, with a search for lower electronic states (127 atoms): 523 s on 16 vCPUs (Intel Xeon).", "rev-vdW-DF2 single point of a molecule in the DFT code, with a search for lower electronic states (7 atoms): 23 s on 8 vCPUs (Intel Xeon).", "RPBE single point of a molecule in the DFT code, with a search for lower electronic states (7 atoms): 14 s on 8 vCPUs (Intel Xeon).", "HSE06-D3(BJ) single point of a molecule in the DFT code, with a search for lower electronic states (7 atoms): 9 s on one H200.", "HSE06-D3(BJ) single point, with a search for lower electronic states (120 atoms): 17 s on one H200.", "rev-vdW-DF2 single points on 3 structures in the DFT code, with a search for lower electronic states, 2 runs (127 atoms): 251 to 403 s each on 16 vCPUs (AMD EPYC, Intel Xeon Platinum 8488C).", "RPBE single points on 3 structures in the DFT code, with a search for lower electronic states, 2 runs (127 atoms): 277 to 323 s each on 16 vCPUs (AMD EPYC, AMD EPYC 9755).", "HSE06-D3(BJ) single points on 3 structures in the DFT code, with a search for lower electronic states (127 atoms): 956 s on 16 vCPUs (AMD EPYC).", "r²SCAN+rVV10 force constants by finite differences in the DFT code, 8 runs (120 to 127 atoms): 614 to 1,695 s each on 16 vCPUs (AMD EPYC, AMD EPYC 9755, Intel Xeon, Intel Xeon 6975P-C).", "r²SCAN+rVV10 force constants by finite differences in the DFT code (7 atoms): 143 s on 8 vCPUs (AMD EPYC).", "r²SCAN+rVV10 search for a saddle and its ends in the DFT code, with the learned potential PET-MAD choosing the steps (127 atoms): 938 s on 16 vCPUs (AMD EPYC 9755).", "HSE06-D3(BJ) single points on 3 structures in the DFT code, with a search for lower electronic states (127 atoms): 45 s on one H100."]}